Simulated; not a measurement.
{"material": "amorphous Zr₀.₉Nb₀.₁O₁.₄₉N₀.₃₇ on SiGe", "family": "amorphous insulators on silicon, germanium and other cubic channels", "design": {"channel": "SiGe", "host": "Zr", "guest": "Nb", "share": 0.1, "nitrogen": 0.2}, "what": "band alignment of amorphous Zr₀.₉Nb₀.₁O₁.₄₉N₀.₃₇ and SiGe(001), as the mean of 10 stacks", "method": "A stack is periodic, with two abrupt interfaces on SiGe(001), and has no native oxide, interlayer, hydrogen or fixed charge. The insulator has just enough extra anions to take the electrons of the faces' cut bonds. The channel is an unstrained, ordered cell of eight atoms, and not a random alloy. The insulator was melted and quenched between the faces by the learned potential PET-MAD, with every mass set to 25 u, under restraints that keep the channel whole, its back bonds free of anions, the anions apart and the film unpolarised. Then r²SCAN relaxed it for up to about eight steps at one k-point, with the channel's inner planes held, and lined up the two sides by the potentials at their atoms. The insulator's edges are medians over 6 cells of the glass alone, which PET-MAD quenched and r²SCAN relaxed. They are from PBE0 with 1/ε∞ of exact exchange, in one snapshot of PET-MAD's zero-point and 300 K vibrations. The channel's edges are HSE06's at r²SCAN's lattice, with the valence edge raised as spin–orbit coupling raises r²SCAN's. The code is our DFT code, but for the channel's lattice and spin–orbit shift and the glass's ε∞, which are VASP's. The optical permittivity is from r²SCAN in VASP.", "check_against_measurements": {"summary": "This method failed its check, against internal photoemission from one group on 12 channels and photoemission from seven groups on silicon. Between channels, a change in the insulator's conduction edge over the channel's valence edge was 0.68 eV off (root mean square), where 0.5 was allowed and predicting no change gives 0.70. A change of insulator was 0.69 eV off for electrons, against 0.64, and 0.87 for holes, against 0.92. Without silica, both were about twice as far off as predicting no change. Against internal photoemission, the conduction edges of insulators other than silica lay 0.5 eV too low on silicon, on average, and 0.5 eV too high on germanium. Barriers for holes were 0.7 eV too high on average, and Al₂O₃'s and HfO₂'s on silicon 0.9 to 2.3 eV too high. Nine of the alloy channels weren't compared, SiGe among them. The channel's gap, which the barrier for electrons subtracts, is unchecked, as are the density, the permittivity and the bonds.", "properties": {}}, "caveats": ["The potential feels no long-range field, and it sets where the ions near the interface end up, and so the interface's dipole. Melting eight pairs again in r²SCAN moved their mean barriers by up to 0.7 eV, and the standard errors leave that out.", "A stack has a gap if r²SCAN gives it over 0.3 eV at its one k-point. The others are averaged in, and the mean is unsound if they are the majority.", "By our own rule, a cell is partly crystallised if its cations' strongest Bragg peak is over half a perfect crystal's. Glassy ones have 0.15 to 0.4 of it, and some lie between.", "The hybrid's gaps of these glasses can miss those of real films by about 2 eV either way. Silica's is 9.9 eV against a measured 8.9 (Afanas'ev and Stesmans, 2000)."], "percent_of_stacks_with_a_gap": 100.0, "channel_gap_ev": 0.881, "values": {"electron_barrier_ev": 0.76, "hole_barrier_ev": 2.308, "insulator_gap_ev": 3.948, "density_g_cm3": 5.344, "optical_permittivity": 5.342}, "standard_errors_of_sampling": {"electron_barrier_ev": 0.13, "hole_barrier_ev": 0.132, "insulator_gap_ev": 0.055, "density_g_cm3": 0.072, "optical_permittivity": 0.073}, "standard_deviation_between_stacks_ev": 0.383, "with_the_glass_edges_from": {"r2scan": {"electron_barrier_ev": 0.368, "hole_barrier_ev": 1.823}, "hse06": {"electron_barrier_ev": 0.655, "hole_barrier_ev": 2.366}, "dielectric_dependent_pbe0_at_rest": {"electron_barrier_ev": 0.834, "hole_barrier_ev": 2.446}}, "partly_crystallised_but_counted_with_the_rest": {"stacks": "0 of 10", "cells_of_the_glass": "0 of 6"}, "definitions": "The barrier for holes is the channel's valence edge less the insulator's, and that for electrons is the insulator's conduction edge less the channel's. By our own rule, the glass's valence edge passes over one filled level for every 20 anions, which in oxides usually puts it 0.2 to 0.7 eV under the highest, and with nitrogen can put it further. Its conduction edge passes over up to as many empty levels that are spread over fewer than ten atoms.", "run_times": ["r²SCAN and HSE06 on the channel's crystal in our DFT code (8 atoms): 40 s on 16 vCPUs (AMD EPYC).", "melt, quench and vibrations of the glass with PET-MAD, 6 runs (106 atoms): 1,723 to 1,831 s each on 4 vCPUs (Intel Xeon).", "r²SCAN relaxation of the glass in our DFT code, 6 runs (106 atoms): 242 to 762 s each on 16 vCPUs (AMD EPYC, Intel Xeon).", "levels of the glass in our DFT code, once with HSE06 and twice with dielectric-dependent PBE0, 6 runs (106 atoms): 214 to 506 s each on 16 vCPUs (AMD EPYC, Intel Xeon).", "melt and quench of the insulator on the channel with PET-MAD, 10 runs (220 atoms): 772 to 1,975 s each on 16 vCPUs (AMD EPYC, Intel Xeon).", "r²SCAN relaxation of the stack in our DFT code, 10 runs (220 atoms): 155 to 666 s each on 16 vCPUs (AMD EPYC, Intel Xeon)."]}